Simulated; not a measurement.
{"formula": "ZrTiBr4", "space_group": "Cm", "property": "orbital make-up of the electronic states", "method": {"name": "r²SCAN+U+rVV10 (U = 1.4 eV on Ti), with Löwdin's projections of the states", "program": "our DFT code", "known_error": "In our tests on eleven compounds of Cr to Ni, VASP's U, which acts on other orbitals than our DFT code's, gave the d states 1 to 9 points more of the valence edge, in one made the lowest empty state another band's, and moved the d states' centre up by up to 0.4 eV and the anion's p down by up to 0.6 in the five where those were compared, while another choice of orbitals often changes a share by 10 to 60% of itself."}, "notes": ["Our DFT code projects the states on free atoms' orbitals, made orthogonal by Löwdin's method, and our own script averages over energy, so counts and shares are approximate.", "A shell's centre is the mean energy of the middle 80% of its filled states, over all its element's atoms, and its marks are the means around their 10% and 90% points. Its count includes its share of the bonds, so a formally empty shell has one too.", "Energies are from the valence-band top, and states are counted down to −17 eV. A shell may have gaps between its marks, so its centre is a mean and needn't be a level. Weight in a distant band can pull a mark far out, and the centre too.", "The U lowers the filled states of the shell that it acts on and raises the empty ones, so these figures depend on its size.", "The shares of the highest filled and the lowest empty state are means over any states that are degenerate with them. Those within 0.3 eV can differ, since a flatter band nearby can outweigh that state.", "The rest of the states lies in shells that aren't named, such as most elements' outer s, or in no orbital, as between the atoms. Most metals' empty p shells aren't projected on, so their neighbours' counts and shares take in part of that weight.", "These states are calculated without spin–orbit coupling, which would split Br 4p.", "The remaining notes are on the crystal's structure and ground state.", "In our tests on five chlorides and bromides, the gap in r²SCAN with a U was up to 1.5 eV too narrow.", "r²SCAN+U+rVV10 can choose the wrong magnetic order, or give one to a crystal that really has none."], "caution": "The crystal's structure or ground state is in some doubt; see the notes after the results.", "structure": {"cell": {"a": 13.954, "b": 3.534, "c": 6.344, "beta": 101.8}, "sites": [["Zr", "2a", 0, 0, 0], ["Ti", "2a", 0.4925, 0, 0.603], ["Br", "2a", 0.1045, 0, 0.4298], ["Br", "2a", 0.3841, 0, 0.1723], ["Br", "2a", 0.6432, 0, 0.9446], ["Br", "2a", 0.8543, 0, 0.6495]], "relaxed_in": "r²SCAN+U+rVV10 (U = 1.4 eV on Ti)", "starting_structure": "a calculated one from the Alexandria database"}, "values": {"filled_shells": {"Zr 4d": {"electrons_per_atom": 2.9, "centre_eV": -3.06, "lower_mark_eV": null, "upper_mark_eV": -0.3}, "Ti 3d": {"electrons_per_atom": 2.8, "centre_eV": -1.84, "lower_mark_eV": -5.4, "upper_mark_eV": -0.6}, "Br 4p": {"electrons_per_atom": 5.3, "centre_eV": -4.83, "lower_mark_eV": -6.2, "upper_mark_eV": -3.6}}, "shares_within_0.3_eV_of_the_valence_band_top_percent": {"Zr 4d": 61, "Ti 3d": 20, "Br 4p": 13, "the rest": 6}, "shares_within_0.3_eV_of_the_conduction_band_bottom_percent": {"Zr 4d": 64, "Ti 3d": 24, "Br 4p": 8, "the rest": 5}, "shares_of_the_highest_filled_state_percent": {"Zr 4d": 63, "Ti 3d": 19, "Br 4p": 12, "the rest": 6}, "shares_of_the_lowest_empty_state_percent": {"Zr 4d": 66, "Ti 3d": 18, "Br 4p": 9, "the rest": 6}}, "ground_state": {"method": "r²SCAN+U+rVV10", "program": "our DFT code", "energy_above_hull_meV_per_atom": 88, "magnetic_order": "antiferromagnetic"}, "notes_on_the_results": {"notes": ["Part of Zr 4d lies far down, among the s bands, which pull its lower mark down to −7.9 eV, so that isn't given as a value.", "The remaining notes are on the crystal's structure and ground state.", "The electrons with a U may settle in several states, and this is the lowest that a search found in this cell."]}, "run_times": {"this_property": ["Our DFT code, r²SCAN+U+rVV10 single point with density of states (12 atoms, 5×5×5 k-mesh, 648-point k-mesh for the density of states, spin-polarised): 1.9 min on 16 vCPUs (Intel Xeon)."]}}